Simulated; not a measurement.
{"material": "amorphous Y₀.₉Nb₀.₁O₁.₆ on GaN", "family": "amorphous insulators on GaN and silicon carbide", "design": {"channel": "GaN", "host": "Y", "guest": "Nb", "share": 0.1, "nitrogen": 0}, "what": "one periodic stack of partly crystallised Y₀.₉Nb₀.₁O₁.₆ and GaN(0001), with two interfaces", "formula": "Ga120Nb4Y36H18N120O73", "method": "Quenched from the melt with the learned potential PET-MAD, and partly relaxed in r²SCAN with the channel's inner planes held. The barriers use this stack's line-up, HSE06 edges for the channel, and dielectric-dependent PBE0 edges for the vibrating glass. The channel is two mirrored halves, whose backs are capped with hydrogen and face each other across a gap.", "check_against_measurements": {"summary": "Barriers for holes were compared with 18 photoemission values from three groups, mostly of simple oxides on GaN. A change of insulator within one group's values was 0.63 eV off, against 1.03 eV for predicting no change, but among the metal oxides alone it was hardly better than predicting no change. Barriers for electrons failed the same check (1.6 eV off, no better than no change), and oxynitrides, the interface's own dipole and the other properties are unchecked.", "properties": {"barrier for holes": {"bar": "missed, with an error in a change of 0.63 eV, where 0.5 was allowed and predicting no change gives 1.03", "least_change_taken_as_resolved": "0.65 eV"}}, "failed": {"barrier for electrons": "an error in a change of 1.63 eV, against a bar of 0.50 and 1.60 for predicting no change"}}, "known_limit": "Against 12 measured cases on GaN and SiC, ten of this method's conduction edges were within about 0.8 eV, as often high as low. MgO's was about 3 eV too low, and that of an oxide of Al and Ti 1.5 eV too high. So a change in the barrier for electrons between insulators was no better than predicting none.", "caveats": ["By our own rule, a cell is partly crystallised if its cations' strongest Bragg peak is over half a perfect crystal's. Glassy ones have 0.15 to 0.4 of it, and some lie between.", "The hybrid's gaps of these glasses can miss those of real films by about 2 eV either way. Silica's is 9.9 eV against a measured 8.9 (Afanas'ev and Stesmans, 2000), and MgO's barriers on GaN are 2.3 eV for holes and 0.1 for electrons, against a measured 1.2 and 2.8 (Supardan and colleagues, 2019)."], "quench_ps": 13.8, "partly_crystallised": true, "strongest_bragg_peak_of_the_cations": 0.629, "barriers_ev": {"electrons": 1.358, "holes": 1.18}, "r2scan_gap_at_one_k_point_ev": 2.406, "largest_force_left_ev_angstrom": 0.089, "structure_from_learned_potential": {"lattice_angstrom": [[9.567, 5.524, 0.0], [-9.567, 5.524, 0.0], [0.0, 0.0, 45.804]], "sites_fractional": [["Ga", 0.0034, 0.5023, 0.6123], ["Ga", 0.1707, 0.8373, 0.6143], ["Ga", 0.9921, 0.9948, 0.6141], ["Ga", 0.1633, 0.3287, 0.6131], ["Ga", 0.3324, 0.67, 0.6145], ["Ga", 0.3395, 0.1697, 0.6122], ["Ga", 0.5046, 0.499, 0.6144], ["Ga", 0.6677, 0.8275, 0.6144], ["Ga", 0.5036, 0.0017, 0.6032], ["Ga", 0.6737, 0.3368, 0.6124], ["Ga", 0.8393, 0.6656, 0.6131], ["Ga", 0.832, 0.1628, 0.612], ["N", 0.1701, 0.6712, 0.5987], ["N", 0.3356, 0.0012, 0.5978], ["N", 0.1659, 0.1619, 0.5995], ["N", 0.335, 0.5011, 0.6008], ["N", 0.5024, 0.8323, 0.599], ["N", 0.5048, 0.3353, 0.5985], ["N", 0.6692, 0.6637, 0.5991], ["N", 0.8293, 0.9953, 0.5983], ["N", 0.6693, 0.1688, 0.597], ["N", 0.8373, 0.5007, 0.5975], ["N", 0.0042, 0.8357, 0.5992], ["N", 0.9992, 0.3313, 0.5986], ["Ga", 0.1672, 0.6674, 0.5563], ["Ga", 0.3309, 0.9998, 0.5548], ["Ga", 0.1657, 0.1656, 0.5566], ["Ga", 0.3338, 0.4999, 0.5571], ["Ga", 0.5004, 0.8304, 0.5553], ["Ga", 0.5009, 0.3343, 0.5561], ["Ga", 0.6672, 0.6658, 0.5565], ["Ga", 0.833, 0.999, 0.5561], ["Ga", 0.6693, 0.1694, 0.5544], ["Ga", 0.8342, 0.5007, 0.5557], ["Ga", 0.0004, 0.8338, 0.5566], ["Ga", 0.0003, 0.3335, 0.5561], ["N", 0.0, 0.5, 0.5419], ["N", 0.1667, 0.8333, 0.5419], ["N", 0.0, 0.0, 0.5419], ["N", 0.1667, 0.3333, 0.5419], ["N", 0.3333, 0.6667, 0.5419], ["N", 0.3333, 0.1667, 0.5419], ["N", 0.5, 0.5, 0.5419], ["N", 0.6667, 0.8333, 0.5419], ["N", 0.5, 0.0, 0.5419], ["N", 0.6667, 0.3333, 0.5419], ["N", 0.8333, 0.6667, 0.5419], ["N", 0.8333, 0.1667, 0.5419], ["Ga", 0.0, 0.5, 0.4991], ["Ga", 0.1667, 0.8333, 0.4991], ["Ga", 0.0, 0.0, 0.4991], ["Ga", 0.1667, 0.3333, 0.4991], ["Ga", 0.3333, 0.6667, 0.4991], ["Ga", 0.3333, 0.1667, 0.4991], ["Ga", 0.5, 0.5, 0.4991], ["Ga", 0.6667, 0.8333, 0.4991], ["Ga", 0.5, 0.0, 0.4991], ["Ga", 0.6667, 0.3333, 0.4991], ["Ga", 0.8333, 0.6667, 0.4991], ["Ga", 0.8333, 0.1667, 0.4991], ["N", 0.1667, 0.6667, 0.4852], ["N", 0.3333, 1.0, 0.4852], ["N", 0.1667, 0.1667, 0.4852], ["N", 0.3333, 0.5, 0.4852], ["N", 0.5, 0.8333, 0.4852], ["N", 0.5, 0.3333, 0.4852], ["N", 0.6667, 0.6667, 0.4852], ["N", 0.8333, 1.0, 0.4852], ["N", 0.6667, 0.1667, 0.4852], ["N", 0.8333, 0.5, 0.4852], ["N", 0.0, 0.8333, 0.4852], ["N", 1.0, 0.3333, 0.4852], ["Ga", 0.1667, 0.6667, 0.4424], ["Ga", 0.3333, 1.0, 0.4424], ["Ga", 0.1667, 0.1667, 0.4424], ["Ga", 0.3333, 0.5, 0.4424], ["Ga", 0.5, 0.8333, 0.4424], ["Ga", 0.5, 0.3333, 0.4424], ["Ga", 0.6667, 0.6667, 0.4424], ["Ga", 0.8333, 1.0, 0.4424], ["Ga", 0.6667, 0.1667, 0.4424], ["Ga", 0.8333, 0.5, 0.4424], ["Ga", 0.0, 0.8333, 0.4424], ["Ga", 1.0, 0.3333, 0.4424], ["N", 0.0, 0.5, 0.4285], ["N", 0.1667, 0.8333, 0.4285], ["N", 0.0, 0.0, 0.4285], ["N", 0.1667, 0.3333, 0.4285], ["N", 0.3333, 0.6667, 0.4285], ["N", 0.3333, 0.1667, 0.4285], ["N", 0.5, 0.5, 0.4285], ["N", 0.6667, 0.8333, 0.4285], ["N", 0.5, 0.0, 0.4285], ["N", 0.6667, 0.3333, 0.4285], ["N", 0.8333, 0.6667, 0.4285], ["N", 0.8333, 0.1667, 0.4285], ["Ga", 0.0, 0.5, 0.3857], ["Ga", 0.1667, 0.8333, 0.3857], ["Ga", 0.0, 0.0, 0.3857], ["Ga", 0.1667, 0.3333, 0.3857], ["Ga", 0.3333, 0.6667, 0.3857], ["Ga", 0.3333, 0.1667, 0.3857], ["Ga", 0.5, 0.5, 0.3857], ["Ga", 0.6667, 0.8333, 0.3857], ["Ga", 0.5, 0.0, 0.3857], ["Ga", 0.6667, 0.3333, 0.3857], ["Ga", 0.8333, 0.6667, 0.3857], ["Ga", 0.8333, 0.1667, 0.3857], ["N", 0.1667, 0.6667, 0.3718], ["N", 0.3333, 1.0, 0.3718], ["N", 0.1667, 0.1667, 0.3718], ["N", 0.3333, 0.5, 0.3718], ["N", 0.5, 0.8333, 0.3718], ["N", 0.5, 0.3333, 0.3718], ["N", 0.6667, 0.6667, 0.3718], ["N", 0.8333, 1.0, 0.3718], ["N", 0.6667, 0.1667, 0.3718], ["N", 0.8333, 0.5, 0.3718], ["N", 0.0, 0.8333, 0.3718], ["N", 1.0, 0.3333, 0.3718], ["H", 0.3333, 1.0, 0.3495], ["H", 0.1667, 0.1667, 0.3495], ["H", 0.3333, 0.5, 0.3495], ["H", 0.5, 0.8333, 0.3495], ["H", 0.6667, 0.6667, 0.3495], ["H", 0.6667, 0.1667, 0.3495], ["H", 0.8333, 0.5, 0.3495], ["H", 0.0, 0.8333, 0.3495], ["H", 1.0, 0.3333, 0.3495], ["Ga", 0.0011, 0.5044, 0.9993], ["Ga", 0.1611, 0.8288, 0.9994], ["Ga", 0.0014, 0.005, 0.9998], ["Ga", 0.1661, 0.3358, 0.0021], ["Ga", 0.3392, 0.6714, 0.9993], ["Ga", 0.3308, 0.1634, 0.0013], ["Ga", 0.4952, 0.497, 0.0009], ["Ga", 0.6689, 0.8354, 0.0014], ["Ga", 0.4991, 0.9982, 0.9983], ["Ga", 0.6615, 0.3325, 0.9994], ["Ga", 0.832, 0.6677, 0.001], ["Ga", 0.833, 0.1667, 0.9999], ["N", 0.1676, 0.6672, 0.0137], ["N", 0.3303, 0.9951, 0.0131], ["N", 0.1683, 0.169, 0.0147], ["N", 0.3334, 0.5022, 0.0146], ["N", 0.5027, 0.837, 0.0144], ["N", 0.4978, 0.3314, 0.0144], ["N", 0.6638, 0.664, 0.0141], ["N", 0.836, 0.0032, 0.0146], ["N", 0.6639, 0.1673, 0.0129], ["N", 0.8306, 0.4983, 0.0131], ["N", 0.9986, 0.8361, 0.0136], ["N", 0.997, 0.3359, 0.014], ["Ga", 0.1671, 0.6667, 0.0564], ["Ga", 0.3332, 0.9988, 0.0562], ["Ga", 0.1669, 0.1668, 0.0571], ["Ga", 0.3336, 0.5008, 0.0569], ["Ga", 0.5001, 0.8339, 0.0566], ["Ga", 0.5001, 0.3332, 0.0569], ["Ga", 0.6662, 0.6663, 0.0568], ["Ga", 0.8341, 0.0007, 0.0569], ["Ga", 0.666, 0.1664, 0.0561], ["Ga", 0.8331, 0.4993, 0.0564], ["Ga", 0.0004, 0.8342, 0.0565], ["Ga", 0.9992, 0.3338, 0.0566], ["N", 0.0, 0.5, 0.0707], ["N", 0.1667, 0.8333, 0.0707], ["N", 0.0, 0.0, 0.0707], ["N", 0.1667, 0.3333, 0.0707], ["N", 0.3333, 0.6667, 0.0707], ["N", 0.3333, 0.1667, 0.0707], ["N", 0.5, 0.5, 0.0707], ["N", 0.6667, 0.8333, 0.0707], ["N", 0.5, 0.0, 0.0707], ["N", 0.6667, 0.3333, 0.0707], ["N", 0.8333, 0.6667, 0.0707], ["N", 0.8333, 0.1667, 0.0707], ["Ga", 0.0, 0.5, 0.1134], ["Ga", 0.1667, 0.8333, 0.1134], ["Ga", 0.0, 0.0, 0.1134], ["Ga", 0.1667, 0.3333, 0.1134], ["Ga", 0.3333, 0.6667, 0.1134], ["Ga", 0.3333, 0.1667, 0.1134], ["Ga", 0.5, 0.5, 0.1134], ["Ga", 0.6667, 0.8333, 0.1134], ["Ga", 0.5, 0.0, 0.1134], ["Ga", 0.6667, 0.3333, 0.1134], ["Ga", 0.8333, 0.6667, 0.1134], ["Ga", 0.8333, 0.1667, 0.1134], ["N", 0.1667, 0.6667, 0.1274], ["N", 0.3333, 1.0, 0.1274], ["N", 0.1667, 0.1667, 0.1274], ["N", 0.3333, 0.5, 0.1274], ["N", 0.5, 0.8333, 0.1274], ["N", 0.5, 0.3333, 0.1274], ["N", 0.6667, 0.6667, 0.1274], ["N", 0.8333, 1.0, 0.1274], ["N", 0.6667, 0.1667, 0.1274], ["N", 0.8333, 0.5, 0.1274], ["N", 0.0, 0.8333, 0.1274], ["N", 1.0, 0.3333, 0.1274], ["Ga", 0.1667, 0.6667, 0.1701], ["Ga", 0.3333, 1.0, 0.1701], ["Ga", 0.1667, 0.1667, 0.1701], ["Ga", 0.3333, 0.5, 0.1701], ["Ga", 0.5, 0.8333, 0.1701], ["Ga", 0.5, 0.3333, 0.1701], ["Ga", 0.6667, 0.6667, 0.1701], ["Ga", 0.8333, 1.0, 0.1701], ["Ga", 0.6667, 0.1667, 0.1701], ["Ga", 0.8333, 0.5, 0.1701], ["Ga", 0.0, 0.8333, 0.1701], ["Ga", 1.0, 0.3333, 0.1701], ["N", 0.0, 0.5, 0.1841], ["N", 0.1667, 0.8333, 0.1841], ["N", 0.0, 0.0, 0.1841], ["N", 0.1667, 0.3333, 0.1841], ["N", 0.3333, 0.6667, 0.1841], ["N", 0.3333, 0.1667, 0.1841], ["N", 0.5, 0.5, 0.1841], ["N", 0.6667, 0.8333, 0.1841], ["N", 0.5, 0.0, 0.1841], ["N", 0.6667, 0.3333, 0.1841], ["N", 0.8333, 0.6667, 0.1841], ["N", 0.8333, 0.1667, 0.1841], ["Ga", 0.0, 0.5, 0.2268], ["Ga", 0.1667, 0.8333, 0.2268], ["Ga", 0.0, 0.0, 0.2268], ["Ga", 0.1667, 0.3333, 0.2268], ["Ga", 0.3333, 0.6667, 0.2268], ["Ga", 0.3333, 0.1667, 0.2268], ["Ga", 0.5, 0.5, 0.2268], ["Ga", 0.6667, 0.8333, 0.2268], ["Ga", 0.5, 0.0, 0.2268], ["Ga", 0.6667, 0.3333, 0.2268], ["Ga", 0.8333, 0.6667, 0.2268], ["Ga", 0.8333, 0.1667, 0.2268], ["N", 0.1667, 0.6667, 0.2408], ["N", 0.3333, 1.0, 0.2408], ["N", 0.1667, 0.1667, 0.2408], ["N", 0.3333, 0.5, 0.2408], ["N", 0.5, 0.8333, 0.2408], ["N", 0.5, 0.3333, 0.2408], ["N", 0.6667, 0.6667, 0.2408], ["N", 0.8333, 1.0, 0.2408], ["N", 0.6667, 0.1667, 0.2408], ["N", 0.8333, 0.5, 0.2408], ["N", 0.0, 0.8333, 0.2408], ["N", 1.0, 0.3333, 0.2408], ["H", 0.3333, 1.0, 0.263], ["H", 0.1667, 0.1667, 0.263], ["H", 0.3333, 0.5, 0.263], ["H", 0.5, 0.8333, 0.263], ["H", 0.6667, 0.6667, 0.263], ["H", 0.6667, 0.1667, 0.263], ["H", 0.8333, 0.5, 0.263], ["H", 0.0, 0.8333, 0.263], ["H", 1.0, 0.3333, 0.263], ["O", 0.8687, 0.6852, 0.7735], ["Y", 0.042, 0.7076, 0.8022], ["O", 0.2061, 0.3974, 0.7585], ["O", 0.5647, 0.3285, 0.8506], ["O", 0.0023, 0.5253, 0.9579], ["O", 0.2992, 0.2778, 0.8204], ["Y", 0.9174, 0.8917, 0.8728], ["O", 0.2618, 0.2997, 0.7058], ["O", 0.72, 0.3218, 0.7095], ["O", 0.6967, 0.3069, 0.7747], ["O", 0.3651, 0.5721, 0.8446], ["O", 0.6868, 0.8398, 0.962], ["Y", 0.2236, 0.9029, 0.8608], ["O", 0.1617, 0.3148, 0.6532], ["O", 0.2005, 0.8598, 0.6542], ["Y", 0.8741, 0.3806, 0.809], ["Y", 0.3933, 0.8699, 0.8018], ["O", 0.5575, 0.9044, 0.8353], ["Nb", 0.4771, 0.3165, 0.936], ["Y", 0.3158, 0.4815, 0.8012], ["O", 0.6593, 0.8047, 0.6541], ["O", 0.083, 0.018, 0.7204], ["O", 0.2156, 0.8721, 0.7772], ["Y", 0.1873, 0.5291, 0.9352], ["O", 0.9088, 0.0391, 0.8406], ["Y", 0.2608, 0.9985, 0.738], ["O", 0.5832, 0.9833, 0.7719], ["Y", 0.0613, 0.2012, 0.7387], ["Y", 0.5358, 0.2997, 0.6821], ["O", 0.4114, 0.933, 0.8885], ["O", 0.2567, 0.2645, 0.9176], ["O", 0.2146, 0.726, 0.8353], ["O", 0.1494, 0.3377, 0.8662], ["Y", 0.1018, 0.0779, 0.8172], ["O", 0.4974, 0.9922, 0.9575], ["Y", 0.7428, 0.9959, 0.8069], ["O", 0.1102, 0.8354, 0.9039], ["O", 0.3977, 0.0521, 0.8281], ["Y", 0.4865, 0.2655, 0.8013], ["O", 0.355, 0.1696, 0.6521], ["O", 0.1745, 0.0761, 0.8649], ["O", 0.9744, 0.0614, 0.7768], ["Y", 0.1662, 0.1286, 0.6737], ["O", 0.7605, 0.1825, 0.8329], ["Nb", 0.074, 0.1903, 0.9326], ["O", 0.5797, 0.9452, 0.7074], ["Y", 0.1869, 0.5893, 0.7426], ["O", 0.0311, 0.858, 0.8326], ["Y", 0.413, 0.4101, 0.7405], ["Y", 0.3294, 0.5008, 0.6749], ["Y", 0.83, 0.5023, 0.7404], ["O", 0.154, 0.3432, 0.9622], ["O", 0.802, 0.1451, 0.6513], ["O", 0.2403, 0.6188, 0.891], ["Y", 0.5519, 0.7929, 0.7436], ["O", 0.8951, 0.531, 0.9083], ["O", 0.933, 0.0587, 0.9046], ["Nb", 0.1555, 0.5058, 0.8554], ["O", 0.1383, 0.8145, 0.9585], ["O", 0.6407, 0.3312, 0.9564], ["Y", 0.7067, 0.6581, 0.6825], ["O", 0.5158, 0.4811, 0.7862], ["O", 0.4914, 0.4751, 0.9602], ["O", 0.7238, 0.1654, 0.8989], ["O", 0.0147, 0.5113, 0.6518], ["O", 0.3908, 0.603, 0.7184], ["Y", 0.7095, 0.646, 0.8059], ["Y", 0.6645, 0.982, 0.9328], ["O", 0.9669, 0.9954, 0.6544], ["Y", 0.7437, 0.5248, 0.8705], ["O", 0.825, 0.1635, 0.9597], ["O", 0.8355, 0.6697, 0.9603], ["O", 0.2347, 0.7909, 0.7146], ["O", 0.343, 0.6892, 0.6548], ["O", 0.8923, 0.6926, 0.713], ["Y", 0.4586, 0.7623, 0.8717], ["O", 0.7311, 0.7009, 0.8522], ["Nb", 0.9724, 0.6968, 0.9307], ["O", 0.9607, 0.4283, 0.8606], ["Y", 0.8902, 0.8505, 0.7459], ["O", 0.7319, 0.819, 0.7157], ["O", 0.0143, 0.321, 0.9161], ["Y", 0.3873, 0.8832, 0.6814], ["O", 0.6118, 0.803, 0.9041], ["Y", 0.8751, 0.333, 0.6785], ["O", 0.8598, 0.6661, 0.6525], ["O", 0.5084, 0.4904, 0.6557], ["Y", 0.5692, 0.1267, 0.8623], ["Y", 0.6476, 0.6679, 0.9336], ["O", 0.1081, 0.444, 0.8149], ["O", 0.3659, 0.6864, 0.7762], ["Y", 0.0365, 0.6838, 0.6806], ["Y", 0.8291, 0.3321, 0.9331], ["O", 0.8323, 0.541, 0.825], ["O", 0.035, 0.0512, 0.9603], ["O", 0.3523, 0.6751, 0.96], ["O", 0.0082, 0.5061, 0.7115], ["Y", 0.7808, 0.9867, 0.6815], ["O", 0.3635, 0.2, 0.7609], ["O", 0.705, 0.8107, 0.7794], ["O", 0.5567, 0.4609, 0.9052], ["O", 0.8737, 0.1699, 0.7154], ["Y", 0.3363, 0.2904, 0.8696], ["Y", 0.9127, 0.2046, 0.8714], ["O", 0.6931, 0.3322, 0.6516], ["O", 0.8404, 0.7274, 0.9073], ["O", 0.0012, 0.5316, 0.7717], ["O", 0.348, 0.1589, 0.9606], ["Y", 0.6414, 0.1366, 0.735], ["Y", 0.3242, 0.9731, 0.9314], ["O", 0.4461, 0.1845, 0.9057], ["O", 0.5944, 0.4777, 0.7136], ["O", 0.4403, 0.0913, 0.7077]]}, "structure_after_r2scan": {"lattice_angstrom": [[9.567, 5.524, 0.0], [-9.567, 5.524, 0.0], [0.0, 0.0, 45.804]], "sites_fractional": [["Ga", 0.0033, 0.5021, 0.6124], ["Ga", 0.1711, 0.837, 0.6143], ["Ga", 0.9926, 0.9951, 0.6141], ["Ga", 0.1637, 0.3292, 0.6133], ["Ga", 0.3327, 0.6698, 0.6145], ["Ga", 0.3397, 0.1696, 0.6123], ["Ga", 0.5048, 0.499, 0.6144], ["Ga", 0.6681, 0.8275, 0.6144], ["Ga", 0.5042, 0.002, 0.6037], ["Ga", 0.6737, 0.3366, 0.6125], ["Ga", 0.8396, 0.6657, 0.6132], ["Ga", 0.832, 0.1626, 0.6121], ["N", 0.1703, 0.6708, 0.5987], ["N", 0.336, 0.0014, 0.5979], ["N", 0.1664, 0.1625, 0.5996], ["N", 0.3354, 0.5012, 0.6007], ["N", 0.5027, 0.8324, 0.5991], ["N", 0.5049, 0.3353, 0.5986], ["N", 0.6697, 0.6638, 0.5992], ["N", 0.8297, 0.9955, 0.5983], ["N", 0.6698, 0.169, 0.5971], ["N", 0.8375, 0.5008, 0.5976], ["N", 0.0045, 0.8358, 0.5993], ["N", 0.9994, 0.3313, 0.5987], ["Ga", 0.1671, 0.6674, 0.5564], ["Ga", 0.331, 0.9999, 0.555], ["Ga", 0.1658, 0.1657, 0.5567], ["Ga", 0.3338, 0.5, 0.5572], ["Ga", 0.5005, 0.8305, 0.5555], ["Ga", 0.501, 0.3344, 0.5562], ["Ga", 0.6673, 0.6658, 0.5566], ["Ga", 0.833, 0.999, 0.5562], ["Ga", 0.6694, 0.1695, 0.5546], ["Ga", 0.8342, 0.5008, 0.5558], ["Ga", 0.0004, 0.8338, 0.5567], ["Ga", 0.0003, 0.3335, 0.5562], ["N", 0.0, 0.5, 0.5419], ["N", 0.1667, 0.8333, 0.5419], ["N", 0.0, 0.0, 0.5419], ["N", 0.1667, 0.3333, 0.5419], ["N", 0.3333, 0.6667, 0.5419], ["N", 0.3333, 0.1667, 0.5419], ["N", 0.5, 0.5, 0.5419], ["N", 0.6667, 0.8333, 0.5419], ["N", 0.5, 0.0, 0.5419], ["N", 0.6667, 0.3333, 0.5419], ["N", 0.8333, 0.6667, 0.5419], ["N", 0.8333, 0.1667, 0.5419], ["Ga", 0.0, 0.5, 0.4991], ["Ga", 0.1667, 0.8333, 0.4991], ["Ga", 0.0, 0.0, 0.4991], ["Ga", 0.1667, 0.3333, 0.4991], ["Ga", 0.3333, 0.6667, 0.4991], ["Ga", 0.3333, 0.1667, 0.4991], ["Ga", 0.5, 0.5, 0.4991], ["Ga", 0.6667, 0.8333, 0.4991], ["Ga", 0.5, 0.0, 0.4991], ["Ga", 0.6667, 0.3333, 0.4991], ["Ga", 0.8333, 0.6667, 0.4991], ["Ga", 0.8333, 0.1667, 0.4991], ["N", 0.1667, 0.6667, 0.4852], ["N", 0.3333, 1.0, 0.4852], ["N", 0.1667, 0.1667, 0.4852], ["N", 0.3333, 0.5, 0.4852], ["N", 0.5, 0.8333, 0.4852], ["N", 0.5, 0.3333, 0.4852], ["N", 0.6667, 0.6667, 0.4852], ["N", 0.8333, 1.0, 0.4852], ["N", 0.6667, 0.1667, 0.4852], ["N", 0.8333, 0.5, 0.4852], ["N", 0.0, 0.8333, 0.4852], ["N", 1.0, 0.3333, 0.4852], ["Ga", 0.1667, 0.6667, 0.4424], ["Ga", 0.3333, 1.0, 0.4424], ["Ga", 0.1667, 0.1667, 0.4424], ["Ga", 0.3333, 0.5, 0.4424], ["Ga", 0.5, 0.8333, 0.4424], ["Ga", 0.5, 0.3333, 0.4424], ["Ga", 0.6667, 0.6667, 0.4424], ["Ga", 0.8333, 1.0, 0.4424], ["Ga", 0.6667, 0.1667, 0.4424], ["Ga", 0.8333, 0.5, 0.4424], ["Ga", 0.0, 0.8333, 0.4424], ["Ga", 1.0, 0.3333, 0.4424], ["N", 0.0, 0.5, 0.4285], ["N", 0.1667, 0.8333, 0.4285], ["N", 0.0, 0.0, 0.4285], ["N", 0.1667, 0.3333, 0.4285], ["N", 0.3333, 0.6667, 0.4285], ["N", 0.3333, 0.1667, 0.4285], ["N", 0.5, 0.5, 0.4285], ["N", 0.6667, 0.8333, 0.4285], ["N", 0.5, 0.0, 0.4285], ["N", 0.6667, 0.3333, 0.4285], ["N", 0.8333, 0.6667, 0.4285], ["N", 0.8333, 0.1667, 0.4285], ["Ga", 0.0, 0.5, 0.3857], ["Ga", 0.1667, 0.8333, 0.3857], ["Ga", 0.0, 0.0, 0.3857], ["Ga", 0.1667, 0.3333, 0.3857], ["Ga", 0.3333, 0.6667, 0.3857], ["Ga", 0.3333, 0.1667, 0.3857], ["Ga", 0.5, 0.5, 0.3857], ["Ga", 0.6667, 0.8333, 0.3857], ["Ga", 0.5, 0.0, 0.3857], ["Ga", 0.6667, 0.3333, 0.3857], ["Ga", 0.8333, 0.6667, 0.3857], ["Ga", 0.8333, 0.1667, 0.3857], ["N", 0.1667, 0.6667, 0.3718], ["N", 0.3333, 1.0, 0.3718], ["N", 0.1667, 0.1667, 0.3718], ["N", 0.3333, 0.5, 0.3718], ["N", 0.5, 0.8333, 0.3718], ["N", 0.5, 0.3333, 0.3718], ["N", 0.6667, 0.6667, 0.3718], ["N", 0.8333, 1.0, 0.3718], ["N", 0.6667, 0.1667, 0.3718], ["N", 0.8333, 0.5, 0.3718], ["N", 0.0, 0.8333, 0.3718], ["N", 1.0, 0.3333, 0.3718], ["H", 0.3333, 1.0, 0.3495], ["H", 0.1667, 0.1667, 0.3495], ["H", 0.3333, 0.5, 0.3495], ["H", 0.5, 0.8333, 0.3495], ["H", 0.6667, 0.6667, 0.3495], ["H", 0.6667, 0.1667, 0.3495], ["H", 0.8333, 0.5, 0.3495], ["H", 0.0, 0.8333, 0.3495], ["H", 1.0, 0.3333, 0.3495], ["Ga", 0.9994, 0.5032, 0.9993], ["Ga", 0.1598, 0.8279, 0.9988], ["Ga", 0.0005, 0.0051, 0.9995], ["Ga", 0.1647, 0.3351, 0.0018], ["Ga", 0.3382, 0.6703, 0.9992], ["Ga", 0.3301, 0.1636, 0.0008], ["Ga", 0.494, 0.4966, 0.0008], ["Ga", 0.6679, 0.8356, 0.0012], ["Ga", 0.4966, 0.9977, 0.9984], ["Ga", 0.6602, 0.3323, 0.9991], ["Ga", 0.8309, 0.6676, 0.0009], ["Ga", 0.8303, 0.1658, 0.9998], ["N", 0.1666, 0.6669, 0.0136], ["N", 0.3281, 0.9948, 0.013], ["N", 0.1675, 0.1688, 0.0145], ["N", 0.3322, 0.5011, 0.0147], ["N", 0.5015, 0.8368, 0.0144], ["N", 0.4968, 0.3312, 0.0143], ["N", 0.6629, 0.664, 0.014], ["N", 0.8353, 0.0031, 0.0145], ["N", 0.6618, 0.167, 0.0131], ["N", 0.8295, 0.4985, 0.0131], ["N", 0.998, 0.8359, 0.0134], ["N", 0.9956, 0.3349, 0.014], ["Ga", 0.167, 0.6668, 0.0562], ["Ga", 0.3328, 0.9987, 0.0561], ["Ga", 0.1668, 0.1669, 0.0569], ["Ga", 0.3334, 0.5006, 0.0569], ["Ga", 0.4999, 0.834, 0.0565], ["Ga", 0.4999, 0.3331, 0.0568], ["Ga", 0.666, 0.6663, 0.0567], ["Ga", 0.834, 0.0008, 0.0567], ["Ga", 0.6656, 0.1664, 0.056], ["Ga", 0.8328, 0.4993, 0.0563], ["Ga", 0.0003, 0.8343, 0.0563], ["Ga", 0.999, 0.3337, 0.0565], ["N", 0.0, 0.5, 0.0707], ["N", 0.1667, 0.8333, 0.0707], ["N", 0.0, 0.0, 0.0707], ["N", 0.1667, 0.3333, 0.0707], ["N", 0.3333, 0.6667, 0.0707], ["N", 0.3333, 0.1667, 0.0707], ["N", 0.5, 0.5, 0.0707], ["N", 0.6667, 0.8333, 0.0707], ["N", 0.5, 0.0, 0.0707], ["N", 0.6667, 0.3333, 0.0707], ["N", 0.8333, 0.6667, 0.0707], ["N", 0.8333, 0.1667, 0.0707], ["Ga", 0.0, 0.5, 0.1134], ["Ga", 0.1667, 0.8333, 0.1134], ["Ga", 0.0, 0.0, 0.1134], ["Ga", 0.1667, 0.3333, 0.1134], ["Ga", 0.3333, 0.6667, 0.1134], ["Ga", 0.3333, 0.1667, 0.1134], ["Ga", 0.5, 0.5, 0.1134], ["Ga", 0.6667, 0.8333, 0.1134], ["Ga", 0.5, 0.0, 0.1134], ["Ga", 0.6667, 0.3333, 0.1134], ["Ga", 0.8333, 0.6667, 0.1134], ["Ga", 0.8333, 0.1667, 0.1134], ["N", 0.1667, 0.6667, 0.1274], ["N", 0.3333, 1.0, 0.1274], ["N", 0.1667, 0.1667, 0.1274], ["N", 0.3333, 0.5, 0.1274], ["N", 0.5, 0.8333, 0.1274], ["N", 0.5, 0.3333, 0.1274], ["N", 0.6667, 0.6667, 0.1274], ["N", 0.8333, 1.0, 0.1274], ["N", 0.6667, 0.1667, 0.1274], ["N", 0.8333, 0.5, 0.1274], ["N", 0.0, 0.8333, 0.1274], ["N", 1.0, 0.3333, 0.1274], ["Ga", 0.1667, 0.6667, 0.1701], ["Ga", 0.3333, 1.0, 0.1701], ["Ga", 0.1667, 0.1667, 0.1701], ["Ga", 0.3333, 0.5, 0.1701], ["Ga", 0.5, 0.8333, 0.1701], ["Ga", 0.5, 0.3333, 0.1701], ["Ga", 0.6667, 0.6667, 0.1701], ["Ga", 0.8333, 1.0, 0.1701], ["Ga", 0.6667, 0.1667, 0.1701], ["Ga", 0.8333, 0.5, 0.1701], ["Ga", 0.0, 0.8333, 0.1701], ["Ga", 1.0, 0.3333, 0.1701], ["N", 0.0, 0.5, 0.1841], ["N", 0.1667, 0.8333, 0.1841], ["N", 0.0, 0.0, 0.1841], ["N", 0.1667, 0.3333, 0.1841], ["N", 0.3333, 0.6667, 0.1841], ["N", 0.3333, 0.1667, 0.1841], ["N", 0.5, 0.5, 0.1841], ["N", 0.6667, 0.8333, 0.1841], ["N", 0.5, 0.0, 0.1841], ["N", 0.6667, 0.3333, 0.1841], ["N", 0.8333, 0.6667, 0.1841], ["N", 0.8333, 0.1667, 0.1841], ["Ga", 0.0, 0.5, 0.2268], ["Ga", 0.1667, 0.8333, 0.2268], ["Ga", 0.0, 0.0, 0.2268], ["Ga", 0.1667, 0.3333, 0.2268], ["Ga", 0.3333, 0.6667, 0.2268], ["Ga", 0.3333, 0.1667, 0.2268], ["Ga", 0.5, 0.5, 0.2268], ["Ga", 0.6667, 0.8333, 0.2268], ["Ga", 0.5, 0.0, 0.2268], ["Ga", 0.6667, 0.3333, 0.2268], ["Ga", 0.8333, 0.6667, 0.2268], ["Ga", 0.8333, 0.1667, 0.2268], ["N", 0.1667, 0.6667, 0.2408], ["N", 0.3333, 1.0, 0.2408], ["N", 0.1667, 0.1667, 0.2408], ["N", 0.3333, 0.5, 0.2408], ["N", 0.5, 0.8333, 0.2408], ["N", 0.5, 0.3333, 0.2408], ["N", 0.6667, 0.6667, 0.2408], ["N", 0.8333, 1.0, 0.2408], ["N", 0.6667, 0.1667, 0.2408], ["N", 0.8333, 0.5, 0.2408], ["N", 0.0, 0.8333, 0.2408], ["N", 1.0, 0.3333, 0.2408], ["H", 0.3333, 1.0, 0.263], ["H", 0.1667, 0.1667, 0.263], ["H", 0.3333, 0.5, 0.263], ["H", 0.5, 0.8333, 0.263], ["H", 0.6667, 0.6667, 0.263], ["H", 0.6667, 0.1667, 0.263], ["H", 0.8333, 0.5, 0.263], ["H", 0.0, 0.8333, 0.263], ["H", 1.0, 0.3333, 0.263], ["O", 0.8719, 0.685, 0.7735], ["Y", 0.0448, 0.7056, 0.8023], ["O", 0.2064, 0.3976, 0.7589], ["O", 0.5634, 0.3311, 0.8503], ["O", 0.998, 0.5199, 0.9582], ["O", 0.299, 0.2803, 0.8199], ["Y", 0.9254, 0.8926, 0.8728], ["O", 0.2617, 0.3005, 0.7061], ["O", 0.7205, 0.3216, 0.7096], ["O", 0.6949, 0.308, 0.7749], ["O", 0.3618, 0.5584, 0.8468], ["O", 0.6833, 0.8408, 0.9619], ["Y", 0.2262, 0.9048, 0.8601], ["O", 0.1625, 0.3168, 0.6533], ["O", 0.2017, 0.8586, 0.6541], ["Y", 0.8703, 0.378, 0.8096], ["Y", 0.396, 0.8713, 0.8014], ["O", 0.5556, 0.8947, 0.8343], ["Nb", 0.4761, 0.3172, 0.9357], ["Y", 0.3166, 0.4842, 0.8018], ["O", 0.6617, 0.8054, 0.654], ["O", 0.0836, 0.0174, 0.7202], ["O", 0.2166, 0.8679, 0.7765], ["Y", 0.1823, 0.5273, 0.9354], ["O", 0.9103, 0.0381, 0.8405], ["Y", 0.2606, 0.9973, 0.7379], ["O", 0.5851, 0.9829, 0.7716], ["Y", 0.0639, 0.2008, 0.7391], ["Y", 0.5353, 0.2987, 0.6825], ["O", 0.4088, 0.933, 0.8884], ["O", 0.2579, 0.2647, 0.9173], ["O", 0.2204, 0.7272, 0.8352], ["O", 0.1414, 0.3296, 0.8661], ["Y", 0.1038, 0.0794, 0.8173], ["O", 0.4872, 0.9881, 0.9578], ["Y", 0.7424, 0.9923, 0.8073], ["O", 0.1025, 0.8378, 0.9028], ["O", 0.4001, 0.0527, 0.8276], ["Y", 0.4856, 0.2657, 0.8012], ["O", 0.3543, 0.1705, 0.6522], ["O", 0.1806, 0.0795, 0.8643], ["O", 0.9765, 0.0592, 0.7766], ["Y", 0.1662, 0.1303, 0.6739], ["O", 0.7561, 0.1783, 0.8333], ["Nb", 0.0744, 0.1885, 0.9322], ["O", 0.581, 0.9456, 0.7072], ["Y", 0.1869, 0.5891, 0.7431], ["O", 0.0358, 0.8596, 0.8319], ["Y", 0.413, 0.4109, 0.7409], ["Y", 0.3306, 0.5014, 0.6753], ["Y", 0.8315, 0.5017, 0.7407], ["O", 0.1499, 0.3402, 0.9621], ["O", 0.802, 0.1449, 0.6514], ["O", 0.2336, 0.616, 0.8911], ["Y", 0.5534, 0.793, 0.7435], ["O", 0.8906, 0.5306, 0.9084], ["O", 0.9368, 0.0574, 0.9042], ["Nb", 0.1502, 0.4994, 0.8561], ["O", 0.136, 0.812, 0.9578], ["O", 0.6396, 0.332, 0.9566], ["Y", 0.7067, 0.6574, 0.6827], ["O", 0.5163, 0.482, 0.7862], ["O", 0.4906, 0.4752, 0.9602], ["O", 0.7199, 0.1618, 0.8992], ["O", 0.0137, 0.5105, 0.6518], ["O", 0.3921, 0.6031, 0.7187], ["Y", 0.712, 0.6453, 0.8056], ["Y", 0.6529, 0.9785, 0.9329], ["O", 0.9687, 0.9976, 0.6542], ["Y", 0.7416, 0.5275, 0.8707], ["O", 0.8139, 0.1602, 0.9599], ["O", 0.8327, 0.6707, 0.9602], ["O", 0.2356, 0.79, 0.7145], ["O", 0.3442, 0.6888, 0.6548], ["O", 0.8914, 0.6905, 0.713], ["Y", 0.4519, 0.7587, 0.8711], ["O", 0.7363, 0.7043, 0.8516], ["Nb", 0.9672, 0.6975, 0.9303], ["O", 0.956, 0.4232, 0.8609], ["Y", 0.8912, 0.8498, 0.746], ["O", 0.7328, 0.8187, 0.7156], ["O", 0.0103, 0.3165, 0.9164], ["Y", 0.3876, 0.8824, 0.6816], ["O", 0.5996, 0.7986, 0.9045], ["Y", 0.8758, 0.3326, 0.6788], ["O", 0.86, 0.6658, 0.6526], ["O", 0.5084, 0.4906, 0.6556], ["Y", 0.567, 0.1315, 0.8631], ["Y", 0.642, 0.6683, 0.9335], ["O", 0.1081, 0.4481, 0.8153], ["O", 0.3675, 0.6864, 0.7764], ["Y", 0.0373, 0.6832, 0.6808], ["Y", 0.8252, 0.3295, 0.933], ["O", 0.8345, 0.5418, 0.8253], ["O", 0.0329, 0.0491, 0.96], ["O", 0.3504, 0.6675, 0.9601], ["O", 0.0094, 0.5061, 0.7116], ["Y", 0.7821, 0.9868, 0.6817], ["O", 0.359, 0.1982, 0.7611], ["O", 0.7065, 0.8094, 0.779], ["O", 0.5524, 0.4615, 0.9049], ["O", 0.8767, 0.17, 0.7153], ["Y", 0.3367, 0.2993, 0.8688], ["Y", 0.9067, 0.1983, 0.8718], ["O", 0.6912, 0.33, 0.6517], ["O", 0.8343, 0.7265, 0.9072], ["O", 0.9999, 0.528, 0.772], ["O", 0.3455, 0.1593, 0.9602], ["Y", 0.6421, 0.1363, 0.735], ["Y", 0.3195, 0.9749, 0.9308], ["O", 0.452, 0.1866, 0.9058], ["O", 0.5921, 0.4765, 0.7135], ["O", 0.4405, 0.0904, 0.7079]]}, "definitions": "The barrier for holes is the channel's valence edge less the insulator's, and that for electrons is the insulator's conduction edge less the channel's. By our own rule, the glass's valence edge passes over one filled level for every 20 anions, which in oxides usually puts it 0.2 to 0.7 eV under the highest, and with nitrogen can put it further. Its conduction edge passes over up to as many empty levels that are spread over fewer than ten atoms.", "run_times": ["r²SCAN and HSE06 on the channel's crystal (4 atoms): 11 s on 16 vCPUs (Intel Xeon).", "melt, quench and vibrations of the glass with PET-MAD, 6 runs (99 atoms): 1,892 to 1,961 s each on 4 vCPUs (AMD EPYC).", "r²SCAN relaxation of the glass in the DFT code, 6 runs (99 atoms): 139 to 394 s each on 16 vCPUs (AMD EPYC).", "levels of the glass in the DFT code, once with HSE06 and twice with dielectric-dependent PBE0, 6 runs (99 atoms): 186 to 513 s each on 16 vCPUs (AMD EPYC).", "melt and quench of the insulator on the channel with PET-MAD, 10 runs (281 atoms): 784 to 1,412 s each on 16 vCPUs (AMD EPYC, Intel Xeon).", "r²SCAN relaxation of the stack in the DFT code, 10 runs (371 atoms): 398 to 1,115 s each on 16 vCPUs (AMD EPYC, Intel Xeon)."]}